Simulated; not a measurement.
{"formula": "Ni3Pd12Zn", "space_group": "P4/mmm", "property": "orbital make-up of the electronic states", "method": {"name": "r²SCAN, with Löwdin's projections of the states", "program": "our DFT code", "known_error": "In our tests on 61 crystals, our DFT code and VASP agreed within 0.05 eV on a centre and 1 point on a share nine times in ten, but another choice of orbitals often changes a share by 10 to 60% of itself, and typically moves a centre by 0.1 eV, or by 0.3 for an early metal's d and 0.7 for a metal's p."}, "notes": ["Our DFT code projects the states on free atoms' orbitals, made orthogonal by Löwdin's method, and our own script averages over energy, so counts and shares are approximate.", "A shell's centre is the mean energy of the middle 80% of its filled states, over all its element's atoms, and its marks are the means around their 10% and 90% points. Its count includes its share of the bonds, so a formally empty shell has one too.", "In our tests against measurement (in arXiv:1505.05245 and arXiv:2007.11150), r²SCAN put the d states of Zn and Cd 1.6 to 3.2 eV too high.", "Energies are from the Fermi level, and states are counted down to −12 eV, or −17 for Zn 3d. A shell may have gaps between its marks, so its centre is a mean and needn't be a level. Weight in a distant band can pull a mark far out, and the centre too.", "Densities of states are of both spins, and are converged to about 5%, except beside narrow peaks and in dips. Those at the Fermi level are averaged over about 0.1 eV, so beside a steep edge they take in its tail.", "The rest of the states lies in shells that aren't named, such as most elements' outer s, or in no orbital, as between the atoms. Most metals' empty p shells aren't projected on, so their neighbours' counts and shares take in part of that weight.", "The remaining notes are on the crystal's structure and ground state.", "r²SCAN can give a metal moments that are too large, or that the real one lacks, and can choose the wrong order."], "caution": "The crystal's structure or ground state is in some doubt; see the notes after the results.", "structure": {"cell": {"a": 3.836, "c": 15.38}, "sites": [["Ni", "1a", 0, 0, 0], ["Ni", "2g", 0, 0, 0.2474], ["Pd", "1c", 0.5, 0.5, 0], ["Pd", "1d", 0.5, 0.5, 0.5], ["Pd", "2h", 0.5, 0.5, 0.2481], ["Pd", "4i", 0, 0.5, 0.1244], ["Pd", "4i", 0, 0.5, 0.3721], ["Zn", "1b", 0, 0, 0.5]], "relaxed_in": "r²SCAN", "starting_structure": "a calculated one from the Alexandria database"}, "values": {"filled_shells": {"Ni 3d": {"electrons_per_atom": 8.7, "centre_eV": -1.97, "lower_mark_eV": -3.9, "upper_mark_eV": -0.5}, "Pd 4d": {"electrons_per_atom": 9.3, "centre_eV": -2.83, "lower_mark_eV": -4.9, "upper_mark_eV": -0.8}, "Zn 3d": {"electrons_per_atom": 10.0, "centre_eV": -7.03, "lower_mark_eV": -7.1, "upper_mark_eV": -6.4}}, "states_at_the_fermi_level_per_eV_per_atom": 1.2, "mean_states_per_eV_per_atom_in_ranges_from_the_fermi_level": {"−1.5 to 0 eV": 1.62, "−0.3 to 0 eV": 1.2, "0 to 0.3 eV": 1.16, "0 to 1.5 eV": 0.5}, "shares_at_the_fermi_level_percent": {"Pd 4d": 62, "Ni 3d": 29, "the rest": 8}, "states_at_the_fermi_level_per_eV_per_atom_of_its_element": {"Ni 3d": 1.88, "Pd 4d": 1.0, "Zn 3d": 0.009}}, "ground_state": {"method": "r²SCAN", "program": "our DFT code", "energy_above_hull_meV_per_atom": 49, "magnetic_order": "ferromagnetic", "kind_of_order_is_decided_in_this_method": false}, "notes_on_the_results": {"notes": ["Within 1.5 eV of the Fermi level the density of states, per eV and atom and averaged over about 0.1 eV, is highest (2.13) at −1.30 eV. Within 1.5 eV of the Fermi level it is lowest (0.24) at the upper end of that range.", "The remaining notes are on the crystal's structure and ground state.", "The magnetic order is undecided, since the lowest states are too close to rank with confidence."]}, "run_times": {"this_property": ["Our DFT code, r²SCAN single point with density of states (16 atoms, 243 k-points, 1,445-point k-mesh for the density of states, spin-polarised): 94 s on 16 vCPUs (Intel Xeon)."]}}